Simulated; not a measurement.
{"formula": "Ca2Au3InAl4", "space_group": "P-4m2", "property": "Mössbauer parameters", "of": {"nucleus": "197Au"}, "method": {"name": "r²SCAN", "program": "dft", "known_error": "Those of linear gold(I) were 11 to 38% too small, and those of square-planar gold(III) up to 1.9 mm/s off, most of all where the measured one is near zero."}, "notes": ["Spin–orbit coupling is left out, which can move the gradients at and beside Au and In. In our tests it moved some heavy elements' by next to nothing, and Bi's in Bi₂Se₃ by over half.", "Where the asymmetry is near 1, the signs and Vzz's axis say little.", "The line was fitted to shifts from −1.47 to +2.45 mm/s, so one outside that range may be further off."], "caution": "Some of these results are doubtful; see the notes after them.", "structure": {"cell": {"a": 4.341, "c": 11.004}, "sites": [["Ca", "2g", 0, 0.5, 0.2562], ["Au", "1a", 0, 0, 0], ["Au", "2g", 0, 0.5, 0.6276], ["In", "1b", 0.5, 0.5, 0], ["Al", "1c", 0.5, 0.5, 0.5], ["Al", "1d", 0, 0, 0.5], ["Al", "2g", 0, 0.5, 0.8531]], "relaxed_in": "r²SCAN", "starting_structure": "a calculated one from the Alexandria database"}, "values": {"sites": {"Au1": {"isomer_shift_mm_per_s": null, "quadrupole_splitting_mm_per_s": -0.95, "Vzz_1e21_V_per_m2": -8.93, "asymmetry": 0, "Vzz_axis": "along c"}, "Au2": {"isomer_shift_mm_per_s": null, "quadrupole_splitting_mm_per_s": -0.25, "Vzz_1e21_V_per_m2": -2.04, "asymmetry": 0.95, "Vzz_axis": "along c (towards a neighbouring Al)"}}}, "ground_state": {"method": "r²SCAN", "program": "dft", "energy_above_hull_meV_per_atom": 45, "magnetic_order": "none"}, "notes_on_the_results": {"notes": ["The parameters are for atoms at rest. Velocities are for the γ ray of 77.3 keV. The splitting has the sign of eQVzz, for the ground level's tabulated quadrupole moment Q of +547 mb (Stone, IAEA, INDC(NDS)-0833, 2021). A site's number counts its element's sites in the structure's order.", "At Au1 the isomer shift comes out as +3.52 mm/s.", "At Au2 the isomer shift comes out as +5.65 mm/s.", "At Au2, a coarser mesh of k-points changes the quadrupole splitting by 0.02 mm/s.", "By Löwdin's projections in the DFT code, Au1's d orbitals hold 9.60 electrons, and dxy + dx²−y² − (dxz + dyz)/2 − dz² is +0.01, with z along the axis of Vzz; Au2's d orbitals hold 9.56 electrons, and dxy + dx²−y² − (dxz + dyz)/2 − dz² is +0.01, with z along the axis of Vzz. These counts move charge from anions to cations, so they compare only between sites with like neighbours, and to about 0.03 electron. A positive imbalance makes Vzz more positive, but uneven p orbitals, which aren't counted, often outweigh it.", "The isomer shift is against a source in Pt, from the density at the nucleus by a straight line that is fitted to the measured shifts of 12 sites. It misses those by nearly a fifth of their range, so the shift isn't given as a value."]}, "run_times": {"this_property": ["r²SCAN single point with electric field gradients (10 atoms, 1,960 k-points): 3.3 min on 4 vCPUs (Intel Xeon).", "r²SCAN single point with electric field gradients on a coarser k-mesh as a check (10 atoms, 968 k-points): 95 s on 4 vCPUs (Intel Xeon).", "r²SCAN single point (10 atoms, 432 k-points): 40 s on 4 vCPUs (Intel Xeon).", "Together these used 22 vCPU-minutes."]}}